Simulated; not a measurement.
{"formula": "Ca2YTe3", "space_group": "Immm", "property": "electric field gradients and quadrupole couplings", "method": {"name": "r²SCAN+rVV10", "program": "dft", "known_error": "In our tests on 74 crystals, 83 quadrupole couplings of various elements lay typically 10% from the measured ones, and within 25% four times in five, though small ones can be far off."}, "notes": ["The gradients are for atoms at rest. Vzz is the tensor's principal value of largest size. A coupling is the size of eQVzz/h, for the isotope's tabulated quadrupole moment Q (Stone, IAEA, INDC(NDS)-0833, 2021). A site's number counts its element's sites in the structure's order.", "Spin–orbit coupling is left out, which can move the gradients at and beside Te. In our tests it moved some heavy elements' by next to nothing, and Bi's in Bi₂Se₃ by over half."], "caution": "Some of these results are doubtful; see the notes after them.", "values": {"sites": {"Ca": {"Vzz_1e21_V_per_m2": -0.32, "asymmetry": 0.03, "Vzz_axis": "along b (towards a neighbouring Te)", "isotope": "43Ca", "quadrupole_coupling_size_MHz": 0.311, "highest_NQR_line_MHz": 0.067}, "Y": {"Vzz_1e21_V_per_m2": 1.67, "asymmetry": 0.47}, "Te1": {"Vzz_1e21_V_per_m2": 5.36, "asymmetry": 0.22}, "Te2": {"Vzz_1e21_V_per_m2": -2.76, "asymmetry": 0.27}}}, "structure": {"cell": {"a": 4.411, "b": 6.241, "c": 13.306}, "sites": [["Ca", "4i", 0, 0, 0.3322], ["Y", "2a", 0, 0, 0], ["Te", "2d", 0.5, 0, 0.5], ["Te", "4j", 0.5, 0, 0.1638]], "relaxed_in": "r²SCAN+rVV10", "starting_structure": "a calculated one from the Alexandria database"}, "ground_state": {"method": "r²SCAN+rVV10", "program": "dft", "energy_above_hull_meV_per_atom": 29, "magnetic_order": "none"}, "notes_on_the_results": {"notes": ["At Y, Te1 and Te2, a coarser mesh of k-points may change the gradient by up to a quarter, or by 0.04 × 10²¹ V/m² where it is small."]}, "run_times": {"this_property": ["r²SCAN+rVV10 single point with electric field gradients, 2 runs (6 atoms): 14 s (1,080 k-points) and 22 s (2,560 k-points) on 16 vCPUs (AMD EPYC)."]}}